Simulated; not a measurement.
{"formula": "Eu5Zr3S12", "space_group": "P-62m", "property": "magnetic ground state among collinear orders", "method": {"name": "r²SCAN", "program": "dft", "known_error": "On compounds whose moments are Eu's in our tests, it told rightly whether a magnet has a net moment or is an antiferromagnet in 40 of 65, gave a net moment to 25 of the 51 antiferromagnets, and gave moments to all 6 that have no magnetic order. Its competing phases and elements may have used one too. Put on one zero, their energies agreed within 0.13 meV per atom in nine of ten, but about one magnetic run in fifty ended in another state."}, "notes": ["The moments are spins alone, and a site's is that within a sphere whose radius is about 0.4 of its atom's shortest bond.", "A label such as Eu1 counts that element's sites, in the structure's order.", "The polarisation is averaged over about 0.1 eV.", "r²SCAN can make the volume of a compound of divalent Eu 5% too small.", "r²SCAN can choose the wrong magnetic order in a metal."], "caution": "Some of these results are doubtful; see the notes after them.", "structure": {"cell": {"a": 11.714, "c": 3.915}, "sites": [["Eu", "2c", "1/3", "2/3", 0], ["Eu", "3f", 0.2866, 0, 0], ["Zr", "3g", 0.6745, 0, 0.5], ["S", "3f", 0.5327, 0, 0], ["S", "3f", 0.8221, 0, 0], ["S", "6k", 0.196, 0.4477, 0.5]], "relaxed_in": "r²SCAN", "starting_structure": "a calculated one from the Materials Project"}, "values": {"magnetic_order": "ferromagnetic", "kind_of_order_is_decided_in_this_method": false, "net_moment_μB_per_formula_unit": 33.0, "magnetisation_T": 0.83, "site_moments_μB": {"Eu1": 6.62, "Eu2": 6.52, "S3": -0.05}, "spin_polarisation_at_fermi_level_percent": 100, "whole_band_gap_of_the_insulating_spin_eV": 1.53, "list_of_orders": [{"order": "parallel spins", "energy_meV_per_magnetic_atom": 0}, {"order": "spins opposed in none of the Eu1–Eu1 pairs at 3.91 Å, 1/6 of the Eu1–Eu2 pairs at 4.21 Å, 1/6 at 5.75 Å, 2/3 of the Eu2–Eu2 pairs at 5.81 Å and 1/3 of the Eu1–Eu1 pairs at 6.76 Å", "energy_meV_per_magnetic_atom": 1.5}, {"order": "spins opposed in half of the Eu1–Eu1 pairs at 3.91 Å, none of the Eu1–Eu2 pairs at 4.21 Å, half at 5.75 Å, none of the Eu2–Eu2 pairs at 5.81 Å and none of the Eu1–Eu1 pairs at 6.76 Å", "energy_meV_per_magnetic_atom": 4.3}]}, "ground_state": {"method": "r²SCAN", "program": "dft", "energy_above_hull_meV_per_atom": 0}, "notes_on_the_results": {"notes": ["By their coarse meshes of k-points, the list's energies can be several meV off.", "The magnetic order is undecided, since the lowest states are too close to rank with confidence. One of them has opposed spins and no net moment, and the values are for another. The pairs that S bridges at over 140° are Eu–S–Eu at 5.75 to 6.76 Å (157 to 167°).", "This is the lowest state found from 17 collinear starts. The list's distances and energies, per Eu, are from rougher runs with fewer k-points, on the structure relaxed from parallel spins. With the full k-points, and relaxed only where that promised a gain, the best other state lies 1.5 meV per Eu higher. The list leaves out further states, from +5.2 up.", "By our own fit to the orders' energies, the couplings compete. So a non-collinear order, which this search leaves out, is likely to be lower.", "It is a half-metal, with its gap in the minority spin. r²SCAN puts europium's filled 4f states too high, which often closes a gap, and then makes its magnetic order and spin polarisation unreliable. In that functional the crystal's electrons nearly fill whole bands, so the real one may well be a semiconductor."]}}